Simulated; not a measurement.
{"formula": "Cs4CuP2", "space_group": "R-3m", "property": "magnetic ground state among collinear orders", "method": {"name": "r²SCAN+rVV10", "program": "dft", "known_error": "On metals with no moment on V to Ni or in an f shell in our tests, it told rightly whether a magnet has a net moment or is an antiferromagnet in 4 of 7, gave moments to 7 of 18 that have no magnetic order, and made weak magnets' moments several times too large. Its competing phases and elements may have used any of our builds. Put on one zero, their energies agreed within 0.13 meV per atom in nine of ten, but about one magnetic run in fifty ended in another state."}, "notes": ["The moments are spins alone, and a site's is that within a sphere whose radius is about 0.4 of its atom's shortest bond.", "r²SCAN+rVV10 can give a metal moments that are too large, or that the real one lacks, and can choose the wrong order."], "caution": "Some of these results are doubtful; see the notes after them.", "structure": {"cell": {"a": 6.019, "c": 27.172}, "sites": [["Cs", "6c", 0, 0, 0.2093], ["Cs", "6c", 0, 0, 0.3724], ["Cu", "3a", 0, 0, 0], ["P", "6c", 0, 0, 0.0792]], "relaxed_in": "r²SCAN+rVV10", "starting_structure": "a calculated one from the Alexandria database"}, "values": {"magnetic_order": "ferromagnetic", "kind_of_order_is_decided_in_this_method": true, "net_moment_μB_per_formula_unit": 1.0, "magnetisation_T": 0.041, "site_moments_μB": {"Cu": 0.19, "P": 0.13}, "spin_polarisation_at_fermi_level_percent": -100, "whole_band_gap_of_the_insulating_spin_eV": 1.28, "list_of_orders": [{"order": "parallel spins", "energy_meV_per_magnetic_atom": 0}, {"order": "spins opposed in none of the Cu–Cu pairs at 6.02 Å and all at 9.70 Å", "energy_meV_per_magnetic_atom": 8.4}, {"order": "spins opposed in 1/3 of the Cu–Cu pairs at 6.02 Å and 2/3 at 9.70 Å", "energy_meV_per_magnetic_atom": 10.1}, {"order": "spins opposed in 2/3 of the Cu–Cu pairs at 6.02 Å and 1/3 at 9.70 Å", "energy_meV_per_magnetic_atom": 11.7}]}, "ground_state": {"method": "r²SCAN+rVV10", "program": "dft", "energy_above_hull_meV_per_atom": 54}, "notes_on_the_results": {"notes": ["By their coarse meshes of k-points, the list's energies can be several meV off.", "The polarisation is averaged over about 0.1 eV, and is negative since it favours the minority spin.", "This is the lowest state found from six collinear starts. The list's distances and energies, per Cu, are from rougher runs with fewer k-points, on the structure relaxed from parallel spins. With the two compared states relaxed and with the full k-points, the best other state lies 8.3 meV per Cu higher. Most of the moment lies outside the spheres of the atoms that count as magnetic, so these energies aren't couplings between those atoms' spins. The list leaves out further states, from +12.0 up.", "It is a half-metal, with its gap in the majority spin."]}}